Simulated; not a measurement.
{"formula": "NaGdCl4", "space_group": "P-1", "property": "band gap and magnetic moments under pressure", "method": {"name": "r²SCAN+rVV10, from cells of slightly less and more volume with the shape and atoms relaxed, at 0 K", "program": "dft", "known_error": "In our tests of r²SCAN on nine mostly stiff crystals without moments, the gap's dE/d ln V was on average 1.0 eV from the measured one and its dE/dP 7 meV per GPa, though a soft crystal's error per GPa can be many times that, and those tests say nothing of a magnet's slopes."}, "notes": ["The remaining notes are on the crystal's structure and ground state.", "The gap of a halide in r²SCAN+rVV10 is typically 25 to 35% too narrow, by our tests.", "r²SCAN+rVV10 can choose the wrong magnetic order, or give one to a crystal that really has none."], "caution": "Some of these results are doubtful; see the notes after them.", "structure": {"cell": {"a": 6.517, "b": 6.684, "c": 6.936, "alpha": 89.78, "beta": 88.49, "gamma": 80.25}, "sites": [["Na", "2i", 0.2234, 0.1899, 0.0434], ["Gd", "2i", 0.2114, 0.7014, 0.443], ["Cl", "2i", 0.0589, 0.497, 0.7504], ["Cl", "2i", 0.0861, -0.0042, 0.7177], ["Cl", "2i", 0.3987, 0.7833, 0.1233], ["Cl", "2i", 0.4221, 0.3032, 0.3836]], "relaxed_in": "r²SCAN+rVV10", "starting_structure": "a calculated one from the Materials Project"}, "values": {"gap_slope_with_pressure_meV_per_GPa": 15.5, "gap_slope_with_log_volume_eV": -0.37, "least_direct_gap_slope_with_log_volume_eV": -0.37, "log_moment_slope_with_log_volume": 0.0, "hydrostatic_bulk_modulus_GPa": 24.1}, "ground_state": {"method": "r²SCAN+rVV10", "program": "dft", "energy_above_hull_meV_per_atom": 8, "band_gap_eV": 3.91, "magnetic_order": "antiferromagnetic", "kind_of_order_is_decided_in_this_method": false}, "notes_on_the_results": {"notes": ["With 2% less and more volume (steps of 0.02 in ln V), and the shape and atoms relaxed, in the same magnetic order, the pressure changes by +0.51 and −0.46 GPa, which is a bulk modulus of 24.1 GPa. Each 1% of volume changes a by 0.46%, b by 0.36% and c by 0.26%, and the angles too.", "The r²SCAN+rVV10 gap changes by +7 meV when squeezed and by −8 meV when stretched, so dE/d ln V is −0.37 eV and dE/dP is 15.5 meV per GPa.", "The gap stays direct, so the least direct gap has nearly the same slope.", "The integral of the spin density's size, which is 1.19 μB per atom, changes by −0.01% when squeezed and by +0.01% when stretched, so d ln m/d ln V is 0.00.", "A slope of under 1 eV in the volume is within the method's error, so even its sign is unsure.", "The remaining notes are on the crystal's structure and ground state.", "The magnetic order is undecided, since the lowest states are too close to rank with confidence."]}, "run_times": {"this_property": ["r²SCAN+rVV10 relaxation in a fixed cell, 9 runs (24 atoms, 72 k-points, spin-polarised): from 40 s (2 steps) to 1.9 min (5 steps) on 16 vCPUs (AMD EPYC), summing to 11 min.", "r²SCAN+rVV10 single point with band energies, 3 runs (24 atoms, 72 k-points, bands at 55 k-points, spin-polarised): 42 to 62 s each on 16 vCPUs (AMD EPYC), summing to 2.4 min.", "Together these used 3.5 vCPU-hours."]}}